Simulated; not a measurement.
{"formula": "Y2C", "space_group": "R-3m", "property": "core-level binding energy in X-ray photoemission", "of": {"line": "Y 3d5/2"}, "method": {"name": "HSE06 without the valence electrons' spin–orbit coupling, with a core electron lifted to the Fermi level on one atom in a supercell of 48 atoms, and the valence electrons relaxed (ΔSCF)", "program": "dft", "known_error": "In our tests without moments, this calculation in HSE06 put 15 measured lines of elements past Ti too low by 0.4 to 2.8 eV, so only differences between one element's crystals should be set against measurements."}, "notes": ["The spins were started in the crystal's ferromagnetic order.", "The energies are the calculation's own, with no measured line to set their scale. In the supercell, the DFT code's search for a lower state of the electrons was off. Satellites, vibrations and surfaces are left out."], "caution": "The crystal's structure or ground state is in some doubt; see the notes after the results.", "values": {"binding_energy_from_the_fermi_level_eV": 154.62, "counted_from": "the Fermi level"}, "structure": {"cell": {"a": 3.609, "c": 18.311}, "sites": [["Y", "6c", 0, 0, 0.2601], ["C", "3a", 0, 0, 0]], "relaxed_in": "r²SCAN+rVV10", "starting_structure": "a measured one from the Crystallography Open Database"}, "ground_state": {"method": "r²SCAN+rVV10", "program": "dft", "energy_above_hull_meV_per_atom": 0, "magnetic_order": "ferromagnetic"}, "notes_on_the_results": {"notes": ["The same calculation in plain r²SCAN gives 155.92 eV. Part of that difference is the core's own, and alike in all of the element's crystals.", "The remaining notes are on the crystal's structure and ground state.", "Learned potentials relaxed some other structures of this formula and put them higher, and DFT didn't calculate them, so one may still be lower.", "DFT often gives a metal weak moments that the real one lacks, so this one's may not be real."]}, "run_times": {"this_property": ["HSE06 single point (3 atoms, 432 k-points, spin-polarised): 35 s on 16 vCPUs (AMD EPYC).", "HSE06 ΔSCF core-level binding energy from a ground state and a core-hole run (48 atoms, 3×3×3 k-mesh, spin-polarised): 44 min on 32 vCPUs (Intel Xeon).", "r²SCAN+rVV10 single point (3 atoms, 432 k-points, spin-polarised): 6 s on 4 vCPUs (AMD EPYC).", "r²SCAN single point (3 atoms, 432 k-points, spin-polarised): 5 s on 4 vCPUs (AMD EPYC).", "r²SCAN ΔSCF core-level binding energy from a ground state and a core-hole run (48 atoms, 3×3×3 k-mesh, spin-polarised): 2.0 min on 16 vCPUs (AMD EPYC).", "Together these used 24 vCPU-hours."]}}